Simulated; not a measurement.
{"formula": "V2Mo13", "space_group": "P-1", "property": "plasma frequency and Fermi velocity", "method": {"name": "r²SCAN", "program": "The DFT code and BoltzTraP2 26.3.1", "known_error": "In our tests on 28 metals, its plasma frequencies missed the measured ones by 13% in the median and were mostly too high, most of all in the magnets Fe and FeSn, at 1.7 and 2.6 times the measured."}, "notes": ["The sums over the Fermi surface are at 300 K, without spin–orbit coupling. The plasma frequency is Drude's, unscreened. All electrons are taken to have one mean free path λ, which isn't calculated. Correlations that make electrons heavier are left out."], "caution": "Some of these results are doubtful; see the notes after them.", "structure": {"cell": {"a": 5.189, "b": 6.992, "c": 6.997, "alpha": 66.42, "beta": 82.24, "gamma": 82.14}, "sites": [["V", "2i", 0.1321, 0.4665, 0.802], ["Mo", "1a", 0, 0, 0], ["Mo", "2i", 0.0655, 0.7312, 0.4012], ["Mo", "2i", 0.1987, 0.2025, 0.1981], ["Mo", "2i", 0.2657, 0.9313, 0.6004], ["Mo", "2i", 0.332, 0.6645, 0.001], ["Mo", "2i", 0.3991, 0.4011, 0.3999], ["Mo", "2i", 0.4657, 0.1346, 0.8003]], "relaxed_in": "r²SCAN", "starting_structure": "a calculated one from the Open Quantum Materials Database"}, "values": {"plasma_frequency_eV": 6.66, "rms_fermi_velocity_1e5_m_per_s": 7.24, "resistivity_times_mean_free_path_1e-16_ohm_m2": 8.55, "lowest_plasma_frequency_eV": 6.3, "highest_plasma_frequency_eV": 6.9, "resistivity_times_mean_free_path_along_best_axis_1e-16_ohm_m2": 8.15, "resistivity_times_mean_free_path_along_worst_axis_1e-16_ohm_m2": 9.28}, "ground_state": {"method": "r²SCAN", "program": "dft", "energy_above_hull_meV_per_atom": 1, "magnetic_order": "none"}, "notes_on_the_results": {"notes": ["The plasma frequency is 6.90 eV at 14° from b, 6.77 at 24° from [101] and 6.30 at 18° from [11−1], with a root mean square of 6.66. On their own k-mesh, these sums have 0.50 states per eV and atom at the Fermi level.", "The resistivity times λ is 8.15 × 10⁻¹⁶ Ω m² at 17° from b, 8.31 at 24° from a and 9.28 at 24° from [11−1], with a harmonic mean of 8.55.", "These figures aren't quite converged: between the two densest k-meshes that were used, the lowest, the middle and the highest plasma frequency differ by 0.34, 0.30 and 0.28 eV, and their root mean square by 5%.", "A check of the slopes at some points suggests that the interpolation makes the plasma frequency about 5% too low."]}, "run_times": {"this_property": ["r²SCAN single point with band energies, 25 runs (15 atoms, 200 k-points): from 29 s (bands at 164 k-points) to 64 s (bands at 851 k-points) on 16 vCPUs, summing to 19 min.", "BoltzTraP2, band interpolation and Boltzmann transport, 3 runs (15 atoms): from 8 s (10 bands, 164 irreducible k-points) to 14 s (12 bands, 1,262 irreducible k-points) on 4 vCPUs (Intel Xeon), summing to 31 s.", "BoltzTraP2, band interpolation and Boltzmann transport, 2 runs (15 atoms, 12 bands): 39 s (3,538 irreducible k-points) and 4.1 min (10,213 irreducible k-points) on 32 vCPUs (AMD EPYC).", "Together these used 7.6 vCPU-hours."]}}